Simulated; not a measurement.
{"formula": "K5Co2O6", "space_group": "C2/c", "property": "relaxed structure and formation energy", "method": {"name": "r²SCAN+U (U = 2.3 eV on Co)", "program": "dft", "known_error": "On oxides and halides with a U in our tests, it missed measured formation enthalpies by 0.03 eV per atom and volumes by 1% on average. Its competing phases and elements may have used any of our builds. Put on one zero, their energies agreed within 0.13 meV per atom in nine of ten, but about one magnetic run in fifty ended in another state."}, "notes": ["A learned potential took the relaxation's first steps, and DFT finished it. No distortion of lower symmetry was looked for, except any that an order of spins or orbitals brings, so the crystal may be unstable against one.", "The hull is built from a list of measured and predicted phases of these elements, in the same method. Most of those were relaxed by a learned potential and then loosely by DFT, which in a few left the potential's cell as it was.", "The energies of the metals with a U, and of O₂, F₂ and Cl₂, each have a shift that is fitted to measured formation enthalpies.", "A label such as K1 counts that element's sites, in the structure's order.", "The formation energy is relative to bcc K, Co's fitted energy and O₂'s fitted energy.", "Our list of phases has no other structure of this formula, so none was compared.", "Its gap is called direct or indirect in the zone of the magnetic cell, which is twice as large as the crystal's primitive cell and folds its bands.", "In our tests on oxides, the gap in r²SCAN with a U missed measured ones by 0.5 eV on average, and was about as often too wide as too narrow.", "r²SCAN+U can choose the wrong magnetic order, or give one to a crystal that really has none."], "values": {"formation_energy_eV_per_atom": -1.454, "energy_above_hull_meV_per_atom": 2, "band_gap_eV": 1.54, "gap_is_direct": true, "least_direct_gap_eV": 1.54, "density_g_per_cm3": 2.85, "volume_Å3_per_atom": 18.35, "magnetic_order": "antiferromagnetic", "kind_of_order_is_decided_in_this_method": false, "net_moment_μB_per_formula_unit": 0.0, "dimensions_of_bonding": 3, "is_polar": false, "nearest_neighbours_Å": {"Co–O": 1.76, "K–O": 2.58}, "neighbours": {"K1": "6 O (2 at 2.67, 2 at 2.81 and 2 at 3.21 Å)", "K2": "6 O at 2.74 to 3.15 Å [1 more O at 3.51 Å]", "K3": "5 O at 2.58 to 2.72 Å", "Co": "4 O at 1.76 to 1.93 Å and 1 Co at 2.52 Å [CoO₄ tetrahedron, angles 97 to 115°]", "O1 and O2": "1 Co at 1.76 to 1.78 Å and 5 K at 2.58 to 2.92 Å", "O3": "2 Co at 1.90 and 1.93 Å (83° apart) and 4 K at 2.69 to 3.21 Å"}, "shortest_distances_of_other_pairs_Å": {"K–Co": 3.18, "K–K": 3.41}, "lowest_mixture_of_other_formulas": [{"formula": "K6Co2O7", "space_group": "P2_1/c", "share_of_atoms": 0.577, "formation_energy_eV_per_atom": -1.456, "structure_is_from": "the Materials Project"}, {"formula": "K3CoO3", "space_group": "C2/m", "share_of_atoms": 0.269, "formation_energy_eV_per_atom": -1.468, "structure_is_by_analogy": true}, {"formula": "KCoO2", "space_group": "P4/nmm", "share_of_atoms": 0.154, "formation_energy_eV_per_atom": -1.435, "structure_is_from": "the Materials Project"}], "energy_above_that_mixture_meV_per_atom": 2}, "structure": {"cell": {"a": 10.537, "b": 6.616, "c": 13.943, "beta": 101.04}, "sites": [["K", "4e", 0, 0.1087, 0.25], ["K", "8f", 0.0622, 0.2371, 0.9971], ["K", "8f", 0.1546, 0.4277, 0.7153], ["Co", "8f", 0.2259, 0.363, 0.4259], ["O", "8f", 0.0674, 0.4413, 0.3744], ["O", "8f", 0.153, 0.0563, 0.6389], ["O", "8f", 0.2271, 0.0731, 0.4393]], "relaxed_in": "r²SCAN+U (U = 2.3 eV on Co)", "before_relaxation": {"source": "a calculated one from the Alexandria database", "space_group": "C2/c", "cell": {"a": 10.657, "b": 6.77, "c": 14.025, "beta": 100.84}, "sites": [["K", "4e", 0, 0.1105, 0.25], ["K", "8f", 0.0622, 0.2363, 0.9968], ["K", "8f", 0.154, 0.4255, 0.7153], ["Co", "8f", 0.226, 0.3629, 0.4262], ["O", "8f", 0.0689, 0.443, 0.3756], ["O", "8f", 0.1543, 0.0573, 0.6396], ["O", "8f", 0.2256, 0.0774, 0.4387]]}}, "notes_on_the_results": {"notes": ["Through its 4 O, Co shares an edge with 1 Co. That count leaves out K.", "The relaxed crystal is itself among the listed phases, one from Alexandria.", "Occupations of the d shells' natural orbitals, out of 1 for each spin, with U = 2.3 eV on Co: Co, majority 1.00 × 2, 0.99 × 3 and minority 0.70, 0.40, 0.36, 0.31, 0.26."]}, "run_times": {"relaxation_and_ground_state": ["The learned potential PET-OMat, first guess at the structure, which DFT may not use (26 atoms): 8 s on 4 vCPUs (AMD EPYC).", "r²SCAN+U single point, 15 runs (spin-polarised): from 10 s (26 atoms, 36 k-points, light settings) to 2.9 min (26 atoms, 96 k-points) on 16 vCPUs, summing to 8.2 min.", "r²SCAN+U single point (26 atoms, 24 k-points, light settings): 11 s on 4 vCPUs (Intel Xeon).", "r²SCAN+U relaxation, 4 runs (spin-polarised): from 23 s (26 atoms, 24 k-points, 5 steps) to 4.0 min (26 atoms, 42 k-points, 14 steps) on 16 vCPUs (Intel Xeon), summing to 7.9 min.", "r²SCAN+U single point, 2 runs (52 atoms, 12 k-points, spin-polarised, light settings): 65 to 80 s each on 16 vCPUs (Intel Xeon).", "r²SCAN+U single point with band energies, 2 runs (52 atoms, 50 k-points, spin-polarised): 61 s (bands at 11 k-points) and 2.1 min (bands at 49 k-points) on 16 vCPUs (Intel Xeon).", "Together these used 5.8 vCPU-hours."]}}